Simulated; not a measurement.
{"formula": "Sr2Pt2Au", "space_group": "Immm", "property": "electric field gradients and quadrupole couplings", "method": {"name": "r²SCAN", "program": "dft", "known_error": "These runs use's own PAW data, which differ from the ground state's."}, "notes": ["The gradients are for atoms at rest. Vzz is the tensor's principal value of largest size. A coupling is the size of eQVzz/h, for the isotope's tabulated quadrupole moment Q (Stone, IAEA, INDC(NDS)-0833, 2021).", "Spin–orbit coupling is left out, which can move the gradients at and beside Pt and Au. In our tests it moved some heavy elements' by next to nothing, and Bi's in Bi₂Se₃ by over half.", "We haven't compared a gradient at Pt with measurement, so the known error doesn't cover it."], "caution": "Some of these results are doubtful; see the notes after them.", "values": {"sites": {"Sr": {"Vzz_1e21_V_per_m2": -5.33, "asymmetry": 0.81, "isotope": "87Sr", "quadrupole_coupling_size_MHz": 39.3, "highest_NQR_line_MHz": 6.2}, "Pt": {"Vzz_1e21_V_per_m2": 33.2, "asymmetry": 0.65}, "Au": {"Vzz_1e21_V_per_m2": 31.9, "asymmetry": 0.81, "Vzz_axis": "along c", "isotope": "197Au", "quadrupole_coupling_size_MHz": 422, "highest_NQR_line_MHz": 232}}}, "structure": {"cell": {"a": 4.663, "b": 5.693, "c": 8.964}, "sites": [["Sr", "4i", 0, 0, 0.3022], ["Pt", "4g", 0, 0.2646, 0], ["Au", "2b", 0, 0.5, 0.5]], "relaxed_in": "r²SCAN", "starting_structure": "a calculated one from the Alexandria database"}, "ground_state": {"method": "r²SCAN", "program": "dft", "energy_above_hull_meV_per_atom": 18, "magnetic_order": "none"}, "notes_on_the_results": {"notes": ["By Löwdin's projections in the DFT code, Au's d orbitals hold 9.68 electrons, and dxy + dx²−y² − (dxz + dyz)/2 − dz² is −0.04, with z along the axis of Vzz. These counts move charge from anions to cations, so they compare only between sites with like neighbours, and to about 0.03 electron. A positive imbalance makes Vzz more positive, but uneven p orbitals, which aren't counted, often outweigh it.", "The gradient at Pt is what is left of large parts that cancel.", "The gradient at Au is less sure than the known error says. Those of linear gold(I) were 11 to 38% too small, and those of square-planar gold(III) up to 1.9 mm/s off, most of all where the measured one is near zero.", "At Sr and Pt, a coarser mesh of k-points may change the gradient by up to a quarter, or by 0.04 × 10²¹ V/m² where it is small.", "Where the asymmetry is near 1, Vzz's sign and axis say little."]}, "run_times": {"this_property": ["r²SCAN single point with electric field gradients (5 atoms, 3,645 k-points): 83 s on 4 vCPUs (Intel Xeon).", "r²SCAN single point with electric field gradients on a coarser k-mesh as a check (5 atoms, 1,568 k-points): 48 s on 4 vCPUs (Intel Xeon).", "r²SCAN single point (5 atoms, 784 k-points): 17 s on 4 vCPUs (AMD EPYC).", "Together these used 9.9 vCPU-minutes."]}}